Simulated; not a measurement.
{"formula": "C7H2AgI3O2", "space_group": "P2_1/c", "property": "electric field gradients and quadrupole couplings", "method": {"name": "r²SCAN+rVV10", "program": "dft", "known_error": "In our tests on 74 crystals, 83 quadrupole couplings of various elements lay typically 10% from the measured ones, and within 25% four times in five, though small ones can be far off."}, "notes": ["The gradients are for atoms at rest. Vzz is the tensor's principal value of largest size. A coupling is the size of eQVzz/h, for the isotope's tabulated quadrupole moment Q (Stone, IAEA, INDC(NDS)-0833, 2021). A site's number counts its element's sites in the structure's order.", "Spin–orbit coupling is left out, which can move the gradients at and beside I. In our tests it moved some heavy elements' by next to nothing, and Bi's in Bi₂Se₃ by over half.", "Our tests had no ²H. Where water or a CH₃, NH₃ or NH₄ group turns, a measured coupling is an average, and can be far smaller.", "The remaining notes are on the crystal's structure and ground state.", "r²SCAN+rVV10 puts Cu's and Ag's filled d levels too high, so such a compound's gap is typically 1 to 2 eV too narrow, and can close."], "caution": "Some of these results are doubtful; see the notes after them.", "values": {"sites": {"Ag": {"Vzz_1e21_V_per_m2": -10.7, "asymmetry": 0.48}, "H1": {"Vzz_1e21_V_per_m2": 2.84, "asymmetry": 0.08, "isotope": "2H", "quadrupole_coupling_size_MHz": 0.196, "highest_NQR_line_MHz": 0.151}, "H2": {"Vzz_1e21_V_per_m2": 2.81, "asymmetry": 0.09, "isotope": "2H", "quadrupole_coupling_size_MHz": 0.194, "highest_NQR_line_MHz": 0.15}, "C1": {"Vzz_1e21_V_per_m2": 3.39, "asymmetry": 0.26}, "C2": {"Vzz_1e21_V_per_m2": -2.19, "asymmetry": 0.6}, "C3": {"Vzz_1e21_V_per_m2": 2.03, "asymmetry": 0.35}, "C4": {"Vzz_1e21_V_per_m2": -2.47, "asymmetry": 0.42}, "C5": {"Vzz_1e21_V_per_m2": 2.49, "asymmetry": 0.2}, "C6": {"Vzz_1e21_V_per_m2": 2.4, "asymmetry": 0.33}, "C7": {"Vzz_1e21_V_per_m2": -3.01, "asymmetry": 0.3}, "O1": {"Vzz_1e21_V_per_m2": -10.5, "asymmetry": 0.87, "isotope": "17O", "quadrupole_coupling_size_MHz": 6.48, "highest_NQR_line_MHz": 1.75}, "O2": {"Vzz_1e21_V_per_m2": -11.3, "asymmetry": 0.68, "isotope": "17O", "quadrupole_coupling_size_MHz": 7.02, "highest_NQR_line_MHz": 1.96}, "I1": {"Vzz_1e21_V_per_m2": 112, "asymmetry": 0.16, "Vzz_axis": "towards a neighbouring C", "isotope": "127I", "quadrupole_coupling_size_MHz": 1868, "highest_NQR_line_MHz": 557}, "I2": {"Vzz_1e21_V_per_m2": 111, "asymmetry": 0.12, "Vzz_axis": "along c (towards a neighbouring C)", "isotope": "127I", "quadrupole_coupling_size_MHz": 1850, "highest_NQR_line_MHz": 553}, "I3": {"Vzz_1e21_V_per_m2": 111, "asymmetry": 0.03, "Vzz_axis": "towards a neighbouring C", "isotope": "127I", "quadrupole_coupling_size_MHz": 1843, "highest_NQR_line_MHz": 553}}}, "structure": {"cell": {"a": 12.939, "b": 5.714, "c": 16.325, "beta": 120.77}, "sites": [["Ag", "4e", 0.0194, 0.1984, 0.0559], ["H", "4e", 0.2816, 0.104, 0.6818], ["H", "4e", 0.411, 0.2076, 0.4736], ["C", "4e", 0.1385, 0.7409, 0.1646], ["C", "4e", 0.2131, 0.6345, 0.3386], ["C", "4e", 0.2132, 0.5985, 0.2537], ["C", "4e", 0.2823, 0.0124, 0.9162], ["C", "4e", 0.2847, 0.077, 0.7487], ["C", "4e", 0.3571, 0.1816, 0.9124], ["C", "4e", 0.358, 0.2113, 0.8285], ["O", "4e", 0.0752, 0.6261, 0.0887], ["O", "4e", 0.1463, 0.5408, 0.672], ["I", "4e", 0.1061, 0.6022, 0.8474], ["I", "4e", 0.2729, 0.0112, 0.0408], ["I", "4e", 0.464, 0.0189, 0.3227]], "relaxed_in": "r²SCAN+rVV10", "starting_structure": "a measured one from the Crystallography Open Database"}, "ground_state": {"method": "r²SCAN+rVV10", "program": "dft", "energy_above_hull_meV_per_atom": 350, "magnetic_order": "none"}, "notes_on_the_results": {"notes": ["By Löwdin's projections, I1's p orbital along the axis of Vzz holds 1.08 electrons, and the two across it 1.92 each on average; I2's p orbital along the axis of Vzz holds 1.08 electrons, and the two across it 1.93 each on average; I3's p orbital along the axis of Vzz holds 1.09 electrons, and the two across it 1.94 each on average. These counts move charge from anions to cations, so they compare only between sites with like neighbours, and to about 0.03 electron. In our tests such counts followed large changes of a gradient, but not always those of about 10%.", "Where the asymmetry is near 1, Vzz's sign and axis say little."]}, "run_times": {"this_property": ["r²SCAN+rVV10 single point with electric field gradients (60 atoms, 40 k-points): 43 s on 16 vCPUs (AMD EPYC).", "r²SCAN+rVV10 single point (60 atoms, 40 k-points): 96 s on 16 vCPUs (Intel Xeon).", "Together these used 37 vCPU-minutes."]}}